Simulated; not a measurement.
{"formula": "In2Rh3O8", "space_group": "C2/m", "property": "orbital make-up of the electronic states", "method": {"name": "r²SCAN, with Löwdin's projections of the states", "program": "our DFT code", "known_error": "In our tests on 61 crystals, our DFT code and VASP agreed within 0.05 eV on a centre and 1 point on a share nine times in ten, but another choice of orbitals often changes a share by 10 to 60% of itself, and typically moves a centre by 0.1 eV, or by 0.3 for an early metal's d and 0.7 for a metal's p."}, "notes": ["Our DFT code projects the states on free atoms' orbitals, made orthogonal by Löwdin's method, and our own script averages over energy, so counts and shares are approximate.", "A shell's centre is the mean energy of the middle 80% of its filled states, over all its element's atoms, and its marks are the means around their 10% and 90% points. Its count includes its share of the bonds, so a formally empty shell has one too.", "What a shell has below the lowest energy that is counted, as in the 2s bands of N, O and F, is left out, so its count can be short.", "Energies are from the Fermi level, and states are counted down to −12 eV, or −17 for In 5s. A shell may have gaps between its marks, so its centre is a mean and needn't be a level. Weight in a distant band can pull a mark far out, and the centre too.", "Densities of states are of both spins, and are converged to about 5%, except beside narrow peaks and in dips. Those at the Fermi level are averaged over about 0.1 eV, so beside a steep edge they take in its tail.", "The rest of the states lies in shells that aren't named, such as most elements' outer s, or in no orbital, as between the atoms. Most metals' empty p shells aren't projected on, so their neighbours' counts and shares take in part of that weight.", "These states are calculated without spin–orbit coupling, which would split In 5p.", "The remaining notes are on the crystal's structure and ground state.", "Without a U, r²SCAN can turn an insulating oxide or halide with moments into a metal.", "r²SCAN can give a metal moments that are too large, or that the real one lacks, and can choose the wrong order."], "values": {"filled_shells": {"In 5s": {"electrons_per_atom": 0.6, "centre_eV": -5.9, "lower_mark_eV": -7.9, "upper_mark_eV": -1.1}, "In 5p": {"electrons_per_atom": 0.7, "centre_eV": -5.06, "lower_mark_eV": -6.9, "upper_mark_eV": -1.3}, "Rh 4d": {"electrons_per_atom": 7.2, "centre_eV": -2.75, "lower_mark_eV": -6.5, "upper_mark_eV": -0.4}, "O 2p": {"electrons_per_atom": 4.9, "centre_eV": -4.43, "lower_mark_eV": -6.8, "upper_mark_eV": -1.6}}, "states_at_the_fermi_level_per_eV_per_atom": 0.35, "mean_states_per_eV_per_atom_in_ranges_from_the_fermi_level": {"−1.5 to 0 eV": 0.81, "−0.3 to 0 eV": 0.47, "0 to 0.3 eV": 0.26, "0 to 1.5 eV": 0.054}, "shares_at_the_fermi_level_percent": {"Rh 4d": 61, "O 2p": 35, "In 5p": 1, "In 5s": 1, "the rest": 2}, "states_at_the_fermi_level_per_eV_per_atom_of_its_element": {"In 5s": 0.02, "In 5p": 0.026, "Rh 4d": 0.91, "O 2p": 0.2}}, "structure": {"cell": {"a": 10.692, "b": 6.047, "c": 5.06, "beta": 109.23}, "sites": [["In", "4i", 0.2795, 0, 0.8452], ["Rh", "2a", 0, 0, 0], ["Rh", "4h", 0, 0.2538, 0.5], ["O", "4i", 0.1065, 0, 0.4183], ["O", "4i", 0.3935, 0, 0.575], ["O", "8j", 0.1199, 0.2233, 0.9001]], "relaxed_in": "r²SCAN", "starting_structure": "a calculated one from the Alexandria database"}, "ground_state": {"method": "r²SCAN", "program": "our DFT code", "energy_above_hull_meV_per_atom": 50, "magnetic_order": "ferromagnetic"}, "notes_on_the_results": {"notes": ["Within 1.5 eV of the Fermi level the density of states, per eV and atom and averaged over about 0.1 eV, is highest (1.29) at −0.80 eV. It stays above half of that from −1.33 to −0.23 eV. Unaveraged, it is under 0.002, as in a gap or a very light band, from about +0.23 to +1.33 eV."]}, "run_times": {"this_property": ["Our DFT code, r²SCAN single point with density of states (13 atoms, 392 k-points, 2,366-point k-mesh for the density of states, spin-polarised): 83 s on 16 vCPUs (AMD EPYC)."]}}